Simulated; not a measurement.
{"fragment": "TaCl", "formula": "TaCl", "covered_by": "C*, 12 in the cell, or 8.6 a nm²", "face": "Al₃Ta(110)", "about": "Part of a network of reactions for the thermal atomic layer deposition of Al3Ta on itself. The slab was cut from the crystal at rev-vdW-DF2's lattice (a = 3.846, c = 8.550 Å), and is 8.1 Å thick, with its lowest 57% of atoms held and Al outermost. In rev-vdW-DF2 it had the lowest surface energy of 23 endings of 9 low-index faces that aren't polar, each in its smallest cell, at chemical potentials midway between those of the film's equilibria with its two neighbouring solids. In rev-vdW-DF2's tests of this slab with Cl, CO and an adatom, a finer k-mesh than the energies' moved an energy of adsorption by up to 0.01 eV (0.7%), a wider cell (where the site was the same) by 0.01 eV (0.6%), and more held layers by 0.04 eV (2.3%), where the percentages are of those energies' mean size.", "method": "Plane-wave PAW DFT in our DFT code. rev-vdW-DF2 made the structures and vibrations, from starts that learned potentials proposed, and r²SCAN+rVV10, optB88-vdW and RPBE are single points on those structures. optB88-vdW is close kin to rev-vdW-DF2, so their agreement shows little. RPBE has no dispersion, so it binds large fragments too weakly, to the slab and to each other. A star marks what is adsorbed. Energies are electronic, with no zero-point energy unless they say so. PET-MAD ran with D3 dispersion. The slab is Al66Ta18, with its lowest 48 atoms held, in a cell of 1.40 nm² by 25 Å, with a dipole correction. Its k-mesh is 2×2 shifted for structures and 3×3 for energies, which are extrapolated from a Gaussian smearing of 0.2 eV. Each energy had a search for lower electronic states. rev-vdW-DF2's also tested for a magnet, and the other methods have spin only where it found one. In a bond or a structure the slab's atoms are marked (s) and the layer's (l), and z is from the slab's highest atom under the layer alone. Atoms count as bonded within 1.22 times the sum of their covalent radii plus 0.1 Å, and hollows of different stacking aren't told apart. Wavenumbers are with the slab held still, so by the reduced mass the stretch of a bond to one of its atoms is too low, by up to about half where that atom is much the lighter. The layer is held still too, so the stretch of a heavy atom's bond to one of its light atoms can be several times too low. The layer's copies are spectators, and whatever the equation names is added to them. Every structure has that same count, which stay whole on the slab but are arranged anew, and its energy is taken against the layer alone, as its own search arranged it, which needn't be the lowest way. What is added can squeeze the spectators into the rest of a small cell, which can cost more than on a wide face at this coverage. Only a metal atom that is added, bare or in a complex, may bond to spectators, and not if one of its ligands is their like. Any other bond to one counts as another species, and so as another step. Whether such a layer would form, or last at a process's temperature, isn't tested here.", "the_layer_alone_in_rev-vdW-DF2": {"copies_by_their_bonds": {"C to 4 Al and 1 Ta": 6, "C to 3 Al and 1 Ta": 3, "C to 4 Al and 2 Ta": 1, "C to 5 Al and 2 Ta": 1, "C to 5 Al and 1 Ta": 1}, "copies_under_a_slab_atom": 8, "it_rebuilds_the_face": "It moves atoms of the slab by up to about 1.7 Å."}, "known_errors": ["Against 9 binding energies of H, O and small molecules on Ru, Rh and Ir, derived from measurements, the mean absolute error was 0.33 eV (29% of the mean size) in rev-vdW-DF2, 0.49 (43%) in r²SCAN+rVV10, 0.33 (29%) in optB88-vdW and 0.29 (25%) in RPBE. In rev-vdW-DF2, all of them were too strong. RPBE's error is mostly that of NH₃ and two alkanes, which it binds too weakly or not at all. In rev-vdW-DF2, 7 differences between them of over 0.2 eV (0.61 on average) were 25% off, and 100% had the right sign. So rev-vdW-DF2 missed our pass mark (0.2 eV and 25%, with differences under 50% off and 85% right in sign). Trends between faces are barely tested. No measured case had a halogen, a precursor or a large ligand, or was on Mo or a compound.", "In all 26 whole reactions that were checked against tabulated enthalpies (of metal halides, carbonyls and RuO₄), all four methods put the way from the gaseous precursor to the film too far uphill, by a mean 1.6 to 1.9 eV a molecule (47% to 57% of the mean size). Their spread doesn't show this error, and how it's shared among the steps is unknown.", "That check is of clean faces. Among spectators only two values were checked, water's binding among O on Ru and CO's barrier to burning among O on Rh (with 0.44 of a layer, against the measured 0.5), and the mean absolute error was 0.18 eV (20% of the mean size) in rev-vdW-DF2, 0.33 (37%) in r²SCAN+rVV10, 0.18 (21%) in optB88-vdW and 0.27 (30%) in RPBE. These are too few for a pass.", "A lower arrangement may exist. A fragment that is no step's reactant has seldom had such a start.", "Of 161 random states and tops on covered faces, a search twice as long from another seed found one lower by over 0.1 eV for 29 (18%), by 1.12 eV at most, and only a higher one for 25. It found one for 1 of the 2 that had none.", "In 14 random cases with no spin in the narrower cells, VASP's r²SCAN+rVV10 gave the saddles' heights over their two ends within 0.008 eV of this program's on average (1.0% of their mean size), and 0.04 eV at worst."], "search": "The learned potential PET-MAD relaxed 124 starts, and then 64 changes to the lowest. Some were set aside, as two spectators came within bonding distance (66 starts); one of the slab's atoms left its site (3 starts). Another learned potential relaxed the lowest again. DFT relaxed 4 of the proposed structures.", "reaction": "Ta(solid) + HCl(g) → TaCl* + 0.5 H2(g)", "its_energy_eV": {"covered": {"r²SCAN+rVV10": -3.22, "optB88-vdW": -3.0, "RPBE": -2.84, "signs": "agree"}, "clean": {"rev-vdW-DF2": -0.19, "r²SCAN+rVV10": -0.28, "optB88-vdW": -0.32, "RPBE": -0.21}}, "rise_from_the_clean_face_eV": {"rev-vdW-DF2": -2.73, "r²SCAN+rVV10": -2.94, "optB88-vdW": -2.68, "RPBE": -2.62, "range": "0.32 eV, 12% of their mean size (0.26 eV without RPBE)", "signs": "agree"}, "in_rev-vdW-DF2": {"bonded": "Ta to 5 Al and 1 Ta; Ta to a spectator's C (×2)", "bonded_on_the_clean_face": "Ta to 5 Al", "bonds_to_the_slab_Å": {"Ta1–Al(s)": [2.66, 2.81, 2.93, 3.07, 3.1], "Ta1–Ta(s)": [3.63]}, "own_bonds_Å": {"Ta1–Cl2": 2.33}, "bader_charge_e": "not given, as its basins were doubtful", "work_function_eV": {"the_layer_alone": 4.21, "with_it": 4.53}, "wavenumbers_cm-1": "53 55 106 171 185 355", "to_the_nearest_spectators_Å": ["Ta1–C(l) 1.99", "Ta1–C(l) 2.04", "Ta1–C(l) 3.80"], "structure_Å": "Ta1 0.00 0.00 0.40; Cl2 0.11 -0.38 2.70; Ta(s) -2.27 0.70 -2.35; Al(s) 0.41 0.92 -2.22; Al(s) 2.58 1.66 -0.05; Al(s) -0.91 -2.18 -0.82; Al(s) 0.20 2.86 -0.18; Al(s) 1.86 -1.90 -1.14; C(l) -1.19 1.33 -0.48; C(l) 1.62 0.01 -0.84; C(l) 1.57 2.71 -1.74"}, "notes_on_the_results": {"doubts": ["TaCl*, with the layer, moves an atom of the slab by about 1.61 Å, so it doesn't simply lie on the face as that was cut."]}, "run_times": ["a search for a fragment's layers with the learned potential PET-MAD (102 atoms): 2,537 s on 16 vCPUs (AMD EPYC).", "anneals by molecular dynamics, and relaxations with a learned potential, and not DFT (96 atoms): 113 s on one shared H100.", "relaxations with a learned potential, and not DFT, 2 runs (96 to 98 atoms): 2 s each on one shared H100.", "rev-vdW-DF2 relaxation of a slab in our DFT code, 9 runs (96 to 98 atoms): 108 to 332 s each on 16 vCPUs (AMD EPYC, Intel Xeon).", "rev-vdW-DF2 single point on a slab in our DFT code, with a search for lower electronic states, 4 runs (96 to 98 atoms): 90 to 706 s each on 16 vCPUs (AMD EPYC, Intel Xeon).", "a search for a fragment's poses with the learned potential PET-MAD (86 atoms): 156 s on 16 vCPUs (AMD EPYC).", "a search for a fragment's poses among spectators with the learned potential PET-MAD (98 atoms): 768 s on 16 vCPUs (AMD EPYC).", "r²SCAN+rVV10 single point on a slab in our DFT code, with a search for lower electronic states, 2 runs (96 to 98 atoms): 124 to 235 s each on 16 vCPUs (AMD EPYC).", "optB88-vdW single point on a slab in our DFT code, with a search for lower electronic states, 2 runs (96 to 98 atoms): 68 to 110 s each on 16 vCPUs (AMD EPYC, Intel Xeon).", "RPBE single point on a slab in our DFT code, with a search for lower electronic states, 2 runs (96 to 98 atoms): 137 to 140 s each on 16 vCPUs (Intel Xeon).", "rev-vdW-DF2 force constants of an adsorbate by finite differences in our DFT code (98 atoms): 214 s on 16 vCPUs (AMD EPYC)."]}